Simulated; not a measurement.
{"formula": "CuNpO4", "space_group": "P2_1/c", "property": "refractive index and optical absorption", "method": {"name": "r²SCAN by independent particles, moved to HSE06's gap, without excitons, local fields, phonons or spin–orbit coupling", "program": "dft", "known_error": "We have no test on magnets, and in our tests on 54 other crystals with direct gaps over 1.2 eV, it missed the refractive index measured below the gap by 3% on average."}, "notes": ["Spin–orbit coupling, which is left out, splits a partly filled f shell, and may change the gap and this spectrum markedly.", "The onsets share the error of HSE06's gap. We have no test on such magnets, and in our tests on four magnetic dioxides of actinides HSE06 missed the measured gap by 0.3 eV on average.", "Coordinates of k are in the reciprocal axes of the conventional cell.", "The remaining notes are on the crystal's structure and ground state.", "A partly filled 5f shell has several states in r²SCAN, and a calculation can end in one that is up to 0.1 eV per atom above the lowest, with another gap and another ranking of the magnetic orders.", "The ground state's moments on neptunium are the spins alone, without the orbital moments that spin–orbit coupling brings. The real moments on neptunium, and their order, may be quite different, or they may vanish.", "r²SCAN puts the filled 5f levels of neptunium too high and the empty ones too low, so the real gap may be much wider than r²SCAN's, as it was by 1.5 to 2 eV in our tests of three dioxides.", "With spin–orbit coupling a gap in r²SCAN is usually too narrow, so it needn't be nearer the real one than the gap without.", "r²SCAN can choose the wrong magnetic order, or give one to a crystal that really has none."], "caution": "Some of these results are doubtful; see the notes after them.", "values": {"refractive_index_at_long_wavelengths": 2.32, "electronic_permittivity": 5.38, "refractive_index_at_589_nm": 2.44, "refractive_index_at_589_nm_by_polarisation": {"at 7° from c": 2.31, "along b": 2.43, "nearly perpendicular to the bc plane": 2.58}, "birefringence_at_long_wavelengths": 0.237, "birefringence_at_589_nm": 0.265, "abbe_number": 13, "onset_of_direct_absorption_at_1_per_μm_eV": 3.1, "onset_above_band_gap_eV": 0.2, "onset_of_direct_absorption_at_10_per_μm_eV": 3.34, "direct_absorption_at_589_nm_per_μm": 0, "efficiency_of_an_ideal_solar_cell_0.5_μm_thick_by_direct_absorption_percent": 3.4}, "structure": {"cell": {"a": 5.426, "b": 4.967, "c": 6.164, "beta": 111.75}, "sites": [["Cu", "2a", 0, 0, 0], ["Np", "2d", 0.5, 0, 0.5], ["O", "4e", 0.1884, 0.205, 0.4245], ["O", "4e", 0.3294, 0.6822, 0.6612]], "relaxed_in": "r²SCAN", "starting_structure": "a calculated one, made by putting other elements into a structure from the Materials Project or the Crystallography Open Database and relaxing it with the learned potential PET-OMat"}, "ground_state": {"method": "r²SCAN", "program": "dft", "energy_above_hull_meV_per_atom": 0, "magnetic_order": "antiferromagnetic"}, "notes_on_the_results": {"notes": ["Every transition is moved up by 1.78 eV, which makes the least direct gap 3.00 eV, as in HSE06. The band gap in HSE06 is 2.90 eV, and without phonons nothing is absorbed between the two.", "The transition across r²SCAN's least direct gap, at the zone-boundary point k = (0, 0.5, 0.5), is forbidden or nearly so: its Kane energy 2|p|²/m is under 0.01 eV. No transition at that point up to 3.0 eV higher has a mean Kane energy of 1 eV.", "Some polarisation reaches 1 per μm at 3.07 eV, and at 3.31 eV all of them do, a spread of 0.23 eV. The first polarisation lies at 41° from a and the last at 14° from c, 85° apart.", "Up to 10 eV, the mean ε₂, smoothed by 0.1 eV, has peaks of 5.6 at 4.7 eV, 6.3 at 6.3 eV and 4.6 at 7.3 eV.", "Sunlight (AM1.5G) offers 2.5 mA/cm² above the band gap of 2.90 eV, of which a film 500 nm thick on a mirror, with no reflection at its front, absorbs 1.4 by direct transitions. With only the radiative loss of a perfect absorber with that gap, a film's efficiency would be 3.4%. That is as uncertain as the absorption near the edge.", "The shift exceeds the gap that it corrects, so the strength of the absorption near the edge is uncertain. Where that absorption is strong, the index is uncertain too, even at long wavelengths. In a magnet one shift for all transitions is crude, and those within an ion's own shell, which colour many such crystals, are missing. With Np, spin–orbit coupling could lower the edge by anything from almost nothing to about 1.2 eV, and no value from this spectrum is corrected for that. If p, d or f levels of Np form a band edge, spin–orbit coupling mixes them, which can brighten a weak or forbidden transition, though not one that parity forbids, and can shrink the spread between polarisations. r²SCAN misplaces the f levels of Np, so the transitions from or to them are unreliable."]}, "run_times": {"this_property": ["HSE06 single point with band energies, 2 runs (12 atoms, 75 k-points, bands at 7 k-points, spin-polarised): 6.2 to 6.8 min each on 16 vCPUs (Intel Xeon).", "PBEsol+U single point, 2 runs (12 atoms, 3×3×3 k-mesh, spin-polarised): 16 to 23 s each on 4 vCPUs.", "PBEsol+U search for the lowest filling of the orbitals (12 atoms, 3×3×3 k-mesh, spin-polarised, light settings): 60 s on 4 vCPUs (Intel Xeon).", "r²SCAN single point with independent-particle optics, 2 runs (12 atoms, 240 k-points, spin-polarised): 59 s (1 k-point for the optics, 40 empty bands) and 11 min (59 empty bands, k·p interpolation between the k-points) on 16 vCPUs (Intel Xeon).", "Together these used 6.8 vCPU-hours."]}}